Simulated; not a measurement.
{"formula": "Mg3MnSe4", "space_group": "P-43m", "property": "band gap and magnetic moments under pressure", "method": {"name": "r²SCAN+rVV10, from cells of slightly less and more volume with the shape and atoms relaxed, at 0 K", "program": "dft", "known_error": "In our tests of r²SCAN on nine mostly stiff crystals without moments, the gap's dE/d ln V was on average 1.0 eV from the measured one and its dE/dP 7 meV per GPa, though a soft crystal's error per GPa can be many times that, and those tests say nothing of a magnet's slopes."}, "notes": ["The remaining notes are on the crystal's structure and ground state.", "Without a U, the gap in r²SCAN+rVV10 of a compound with moments on an open d shell can be several times too narrow.", "r²SCAN+rVV10 can choose the wrong magnetic order, or give one to a crystal that really has none."], "structure": {"cell": {"a": 5.908}, "sites": [["Mg", "3c", 0, 0.5, 0.5], ["Mn", "1a", 0, 0, 0], ["Se", "4e", 0.2482, 0.2482, 0.2482]], "relaxed_in": "r²SCAN+rVV10", "starting_structure": "a calculated one, made by putting other elements into a structure from the Materials Project or the Crystallography Open Database and relaxing it with the learned potential PET-OMat"}, "values": {"gap_slope_with_pressure_meV_per_GPa": 59.8, "gap_slope_with_log_volume_eV": -3.11, "least_direct_gap_slope_with_log_volume_eV": -3.22, "log_moment_slope_with_log_volume": 0.03, "hydrostatic_bulk_modulus_GPa": 52.0}, "ground_state": {"method": "r²SCAN+rVV10", "program": "dft", "energy_above_hull_meV_per_atom": 33, "band_gap_eV": 2.73, "magnetic_order": "antiferromagnetic"}, "notes_on_the_results": {"notes": ["With 2% less and more volume (steps of 0.02 in ln V), and the shape and atoms relaxed, in the same magnetic order, the pressure changes by +1.08 and −1.00 GPa, which is a bulk modulus of 52.0 GPa.", "The r²SCAN+rVV10 gap changes by +63 meV when squeezed and by −62 meV when stretched, so dE/d ln V is −3.11 eV and dE/dP is 59.8 meV per GPa.", "The least direct gap changes by +65 meV when squeezed and by −64 meV when stretched, so its dE/d ln V is −3.22 eV and its dE/dP is 61.8 meV per GPa.", "The integral of the spin density's size, which is 0.63 μB per atom, changes by −0.07% when squeezed and by +0.06% when stretched, so d ln m/d ln V is 0.03."]}, "run_times": {"this_property": ["r²SCAN+rVV10 relaxation in a fixed cell, 5 runs (16 atoms, 175 k-points, spin-polarised): from 13 s (1 step) to 28 s (2 steps) on 16 vCPUs, summing to 97 s.", "r²SCAN+rVV10 single point with band energies, 3 runs (16 atoms, 175 k-points, bands at 35 k-points, spin-polarised): 28 to 36 s each on 16 vCPUs (Intel Xeon), summing to 97 s.", "Together these used 52 vCPU-minutes."]}}